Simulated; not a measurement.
{"formula": "(NO2)SbF6", "space_group": "Cmmm", "property": "electric field gradients and quadrupole couplings", "method": {"name": "r²SCAN+rVV10", "program": "dft", "known_error": "In our tests on 74 crystals, 83 quadrupole couplings of various elements lay typically 10% from the measured ones, and within 25% four times in five, though small ones can be far off."}, "notes": ["The gradients are for atoms at rest. Vzz is the tensor's principal value of largest size. A coupling is the size of eQVzz/h, for the isotope's tabulated quadrupole moment Q (Stone, IAEA, INDC(NDS)-0833, 2021). A site's number counts its element's sites in the structure's order.", "Spin–orbit coupling is left out, which can move the gradients at and beside Sb. In our tests it moved some heavy elements' by next to nothing, and Bi's in Bi₂Se₃ by over half.", "The remaining notes are on the crystal's structure and ground state.", "In a crystal of molecules, the gap in r²SCAN+rVV10 was typically 35 to 45% narrower than by G₀W₀ in our tests."], "caution": "Some of these results are doubtful; see the notes after them.", "structure": {"cell": {"a": 6.795, "b": 6.857, "c": 5.547}, "sites": [["Sb", "2a", 0, 0, 0], ["N", "2c", 0.5, 0, 0.5], ["O", "4j", 0, 0.3375, 0.5], ["F", "4i", 0, 0.2749, 0], ["F", "8o", 0.1938, 0, 0.2462]], "relaxed_in": "r²SCAN+rVV10", "starting_structure": "a calculated one from the Materials Project"}, "values": {"sites": {"Sb": {"Vzz_1e21_V_per_m2": -3.39, "asymmetry": 0.69, "Vzz_axis": "along b (towards a neighbouring F)", "isotope": "121Sb", "quadrupole_coupling_size_MHz": 44.5, "highest_NQR_line_MHz": 12.4}, "N": {"Vzz_1e21_V_per_m2": 0.39, "asymmetry": 0.81, "isotope": "14N", "quadrupole_coupling_size_MHz": 0.191, "highest_NQR_line_MHz": 0.182}, "O": {"Vzz_1e21_V_per_m2": 12.9, "asymmetry": 0.02, "isotope": "17O", "quadrupole_coupling_size_MHz": 7.98, "highest_NQR_line_MHz": 2.39}, "F1": {"Vzz_1e21_V_per_m2": 15.5, "asymmetry": 0.06}, "F2": {"Vzz_1e21_V_per_m2": 15.5, "asymmetry": 0.04}}}, "ground_state": {"method": "r²SCAN+rVV10", "program": "dft", "energy_above_hull_meV_per_atom": 0, "magnetic_order": "none"}, "notes_on_the_results": {"notes": ["By Löwdin's projections, Sb's p orbital along the axis of Vzz holds 0.49 electrons, and the two across it 0.49 each on average. These counts move charge from anions to cations, so they compare only between sites with like neighbours, and to about 0.03 electron. In our tests an imbalance of under 0.2 electron followed the gradient poorly.", "Where the asymmetry is near 1, Vzz's sign and axis say little."]}, "run_times": {"this_property": ["r²SCAN+rVV10 single point with electric field gradients (10 atoms, 288 k-points): 15 s on 4 vCPUs (AMD EPYC).", "r²SCAN+rVV10 single point (10 atoms, 288 k-points): 19 s on 4 vCPUs (AMD EPYC).", "Together these used 2.3 vCPU-minutes."]}}